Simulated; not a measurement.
{"formula": "RhSb2", "space_group": "P2_1/c", "property": "point defect", "of": {"defect": "Rh vacancy"}, "method": {"name": "HSE06 supercell at one k-point, with the atoms held where r²SCAN left them after a search in PBEsol, and corrected for its size", "program": "VASP 6.6.1, with our DFT code for the band gap and the permittivities, and pydefect 0.10.1 for the correction", "known_error": "This sort of defect wasn't checked systematically, but donors' levels deeper than 0.1 eV were 0.3 eV from measured ones on average, and anion vacancies' 0.5 eV; those tests had no host whose gap r²SCAN closes."}, "notes": ["Charges from +3 to −3 were calculated, in a supercell of 48 atoms whose images lie 9.7 Å apart. There, at one mean-value k-point, away from Γ, VASP relaxed 13 defect structures with PBEsol, and then, with r²SCAN, the best at each charge that the defect held. A relaxation stops, often at its first step in the second functional, once it is predicted to gain under 4 meV more in the first or 8 meV in the second, and that gain is counted. One that runs out of steps may have up to 50 meV left. The size correction (after Kumagai and Oba) uses a static permittivity of 32 to 35 by axis, from our DFT code's perturbation theory with r²SCAN. That functional gives this crystal a direct gap of only 0.18 eV, so the permittivity is a rough one, from a coarse k-mesh that avoids the points of high symmetry."], "caution": "Some of these results are doubtful; see the notes after them.", "structure": {"cell": {"a": 6.661, "b": 6.606, "c": 6.738, "beta": 116.21}, "sites": [["Rh", "4e", 0.2288, -0.0001, 0.2133], ["Sb", "4e", 0.1552, 0.1378, 0.8252], ["Sb", "4e", 0.349, 0.6357, 0.1274]], "relaxed_in": "r²SCAN", "starting_structure": "a measured one from the Crystallography Open Database"}, "values": {"host_band_gap_eV": 0.12, "stable_charges": [0, -1], "further_charges_may_be_stable": true, "transition_levels": [{"charges": "0/-1", "above_valence_band_eV": null, "below_conduction_band_eV": null}]}, "ground_state": {"method": "r²SCAN", "program": "our DFT code", "energy_above_hull_meV_per_atom": 0, "magnetic_order": "none"}, "notes_on_the_results": {"notes": ["VASP then ran HSE06 on three of the defect's structures and on the perfect cell, with the atoms held. Those are the states that were stable in r²SCAN or might become so, and the hybrid hasn't tested any other charge. The valence-band top is the perfect cell's highest level, moved by r²SCAN's step from its k-point to the true top, and the gap of 0.1 eV is HSE06's by our DFT code. Spin–orbit coupling is left out, and may narrow that gap by up to a few tenths of an eV.", "A carrier that is widely spread in r²SCAN isn't shown to be localised in the hybrid. In so small a cell its exchange with itself and the size correction then make its level too deep, so that isn't settled. In our tests such acceptors came out 0.15 to 0.35 eV deeper than measured.", "As the Fermi level rises through the gap, the defect's charge goes from 0 to −1. (0/−1) isn't settled, and came out 0.04 eV above the valence-band top and 0.07 eV below the conduction-band bottom. No positive state was found to be stable in the gap.", "Counting from the valence-band top, the study from r²SCAN's energies, in the same gap, has (0/−1) shallow, under 0.01 eV from the valence-band top by a hydrogen-like model.", "At a charge of 0, with one unpaired electron, its 6 nearest Sb (at first 2.60 to 2.69 Å away) move by up to 0.3 Å inwards, and its nearest Rh (at first 3.13 Å away) moves by under 0.05 Å on average. At a charge of −1, its 6 nearest Sb (at first 2.60 to 2.69 Å away) move by up to 0.3 Å inwards, and its nearest Rh (at first 3.13 Å away) moves about 0.05 Å inwards.", "The study in r²SCAN has these doubts, which the hybrid hasn't tested. Two or more of the vacancy's holes can bond the anions around it in many ways, and the search began from few of those. In our tests on cations' vacancies a wider one lowered some states by over 1 eV, and changed the stable charges of 25 of 38, mostly by adding a positive one low in the gap. So at the charges that hold that many holes the energy may be too high, and a stable charge or a level may be missing or wrong.", "The remaining notes are on the crystal's structure and ground state.", "In r²SCAN, a gap as narrow as this crystal's is often half the real one, or less."]}, "run_times": {"this_property": ["Our DFT code, r²SCAN single point, 2 runs (12 atoms): 11 s (32 k-points) and 26 s (144 k-points) on 4 vCPUs (AMD EPYC).", "Our DFT code, r²SCAN single point with band energies, 2 runs (12 atoms, 96 k-points): 9 s (bands at 56 k-points) and 18 s (bands at 155 k-points) on 16 vCPUs (AMD EPYC).", "Our DFT code, r²SCAN single point with band energies, 3 runs (12 atoms): from 13 s (72 k-points, bands at 4 k-points) to 20 s (96 k-points, bands at 20 k-points) on 4 vCPUs (AMD EPYC), summing to 51 s.", "Our DFT code, HSE06 single point with band energies, 3 runs (12 atoms, 64 k-points): from 4.1 min (bands at 5 k-points) to 5.5 min (bands at 7 k-points) on 16 vCPUs (AMD EPYC), summing to 14 min.", "Our DFT code, r²SCAN DFPT permittivity and Born charges with their ground state (12 atoms, 36 k-points): 4.1 min on 16 vCPUs (AMD EPYC).", "Our DFT code, r²SCAN DFPT Γ-point phonons with their ground state (12 atoms, 36 k-points): 15 min on 16 vCPUs (AMD EPYC).", "pydefect, finite-size charge corrections, 15 runs: 2 to 3 s each on 4 vCPUs, summing to 38 s.", "Its runs, timed or not, include those on the perfect crystal, and the semilocal search for the defect's structures."]}}